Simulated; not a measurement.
{"fragment": "BH3", "formula": "BH3", "covered_by": "F*, 12 in the cell, or 10.7 a nm²", "face": "Mo(110)", "about": "Part of a network of reactions for the thermal atomic layer deposition of Mo on itself. The slab was cut from the crystal at rev-vdW-DF2's lattice (a = 3.149 Å), and is 6.7 Å thick, with its lowest 50% of atoms held. In rev-vdW-DF2's tests of this slab with Cl, CO and an adatom, a finer k-mesh than the energies' moved an energy of adsorption by up to 0.03 eV (1.5%), a wider cell (where the site was the same) by 0.02 eV (0.8%), and more held layers by 0.02 eV (0.9%), where the percentages are of those energies' mean size. ", "method": "Plane-wave PAW DFT in our DFT code. rev-vdW-DF2 made the structures and vibrations, from starts that learned potentials proposed, and r²SCAN+rVV10, optB88-vdW and RPBE are single points on those structures. optB88-vdW is close kin to rev-vdW-DF2, so their agreement shows little. RPBE has no dispersion, so it binds large fragments too weakly, to the slab and to each other. A star marks what is adsorbed. Energies are electronic, with no zero-point energy unless they say so. PET-MAD ran with D3 dispersion. The slab is Mo64, with its lowest 32 atoms held, in a cell of 1.12 nm² by 22.5 Å, with a dipole correction. Its k-mesh is 2×2 shifted for structures and 3×3 for energies, which are extrapolated from a Gaussian smearing of 0.2 eV. Each energy had a search for lower electronic states. rev-vdW-DF2's also tested for a magnet, and the other methods have spin only where it found one. In a bond or a structure the slab's atoms are marked (s) and the layer's (l), and z is from the slab's highest atom under the layer alone. Atoms count as bonded within 1.22 times the sum of their covalent radii plus 0.1 Å, and hollows of different stacking aren't told apart. Wavenumbers are with the slab held still, so by the reduced mass the stretch of a bond to one of its atoms is too low, by up to about half where that atom is much the lighter. The layer is held still too, so the stretch of a heavy atom's bond to one of its light atoms can be several times too low. The layer's copies are spectators, and whatever the equation names is added to them. Every structure has that same count, which stay whole on the slab but are arranged anew, and its energy is taken against the layer alone, as its own search arranged it, which needn't be the lowest way. What is added can squeeze the spectators into the rest of a small cell, which can cost more than on a wide face at this coverage. Only a metal atom that is added, bare or in a complex, may bond to spectators, and not if one of its ligands is their like. Any other bond to one counts as another species, and so as another step. Whether such a layer would form, or last at a process's temperature, isn't tested here.", "the_layer_alone_in_rev-vdW-DF2": {"copies_by_their_bonds": {"F to 3 Mo": 8, "F to 2 Mo": 4}}, "known_errors": ["Against 9 binding energies of H, O and small molecules on Ru, Rh and Ir, derived from measurements, the mean absolute error was 0.33 eV (29% of the mean size) in rev-vdW-DF2, 0.49 (43%) in r²SCAN+rVV10, 0.33 (29%) in optB88-vdW and 0.29 (25%) in RPBE. In rev-vdW-DF2, all of them were too strong. RPBE's error is mostly that of NH₃ and two alkanes, which it binds too weakly or not at all. In rev-vdW-DF2, 7 differences between them of over 0.2 eV (0.61 on average) were 25% off, and 100% had the right sign. So rev-vdW-DF2 missed our pass mark (0.2 eV and 25%, with differences under 50% off and 85% right in sign). Trends between faces are barely tested. No measured case had a halogen, a precursor or a large ligand, or was on Mo or a compound.", "That check is of clean faces. Among spectators only two values were checked, water's binding among O on Ru and CO's barrier to burning among O on Rh (with 0.44 of a layer, against the measured 0.5), and the mean absolute error was 0.18 eV (20% of the mean size) in rev-vdW-DF2, 0.33 (37%) in r²SCAN+rVV10, 0.18 (21%) in optB88-vdW and 0.27 (30%) in RPBE. These are too few for a pass.", "A lower arrangement may exist. A fragment that is no step's reactant has seldom had such a start.", "Of 161 random states and tops on covered faces, a search twice as long from another seed found one lower by over 0.1 eV for 29 (18%), by 1.12 eV at most, and only a higher one for 25. It found one for 1 of the 2 that had none.", "In 14 random cases with no spin in the narrower cells, VASP's r²SCAN+rVV10 gave the saddles' heights over their two ends within 0.008 eV of this program's on average (1.0% of their mean size), and 0.04 eV at worst."], "search": "The learned potential PET-MAD relaxed 72 starts, and then 32 changes to the lowest. Some were set aside, as it bonded to a spectator (11 starts). Another learned potential relaxed the lowest again. DFT relaxed 5 of the proposed structures.", "reaction": "BH3(g) → BH3*", "its_energy_eV": {"covered": {"rev-vdW-DF2": -2.53, "r²SCAN+rVV10": -2.69, "optB88-vdW": -2.34, "RPBE": -2.08, "range": "0.61 eV, 25% of their mean size (0.35 eV without RPBE)", "signs": "agree"}, "clean": {"rev-vdW-DF2": -2.97, "r²SCAN+rVV10": -3.18, "optB88-vdW": -2.81, "RPBE": -2.44}}, "rise_from_the_clean_face_eV": {"rev-vdW-DF2": 0.44, "r²SCAN+rVV10": 0.49, "optB88-vdW": 0.47, "RPBE": 0.36, "range": "0.13 eV, 30% of their mean size (0.05 eV without RPBE)", "signs": "agree"}, "in_rev-vdW-DF2": {"bonded": "B to 3 Mo; H to 1 Mo (×2)", "bonded_on_the_clean_face": "B to 3 Mo; H to 1 Mo (×3)", "bonds_to_the_slab_Å": {"B1–Mo(s)": [2.32, 2.33, 2.46], "H2–Mo(s)": [1.93], "H3–Mo(s)": [1.92]}, "own_bonds_Å": {"B1–H2": 1.32, "B1–H3": 1.31, "B1–H4": 1.21}, "bader_charge_e": -0.63, "bader_charges_e": {"B1": 0.84, "H2": -0.49, "H3": -0.49, "H4": -0.49}, "work_function_eV": {"the_layer_alone": 5.59, "with_it": 5.95}, "wavenumbers_cm-1": "190 339 344 402 543 758 832 1277 1315 1734 1786 2470", "to_the_nearest_spectators_Å": ["H2–F(l) 3.00", "B1–F(l) 3.04", "H2–F(l) 3.14"], "structure_Å": "B1 0.00 0.00 1.57; H2 0.07 -1.31 1.66; H3 1.19 0.52 1.72; H4 -0.62 0.36 2.54; Mo(s) 1.26 0.96 -0.14; Mo(s) -0.59 -1.45 -0.14; Mo(s) -1.48 1.08 -0.08; F(l) 2.73 -2.70 1.60; F(l) -1.31 2.73 1.37; F(l) -2.69 -2.82 1.68"}, "run_times": ["a search for a fragment's layers with the learned potential PET-MAD (90 atoms): 5,253 s on 16 vCPUs (AMD EPYC).", "anneals by molecular dynamics, and relaxations with a learned potential, and not DFT (76 atoms): 202 s on one shared H100.", "relaxations with a learned potential, and not DFT, 2 runs (76 to 80 atoms): 2 to 3 s each on one shared H100.", "rev-vdW-DF2 relaxation of a slab in our DFT code, 10 runs (76 to 80 atoms): 44 to 242 s each on 16 vCPUs (AMD EPYC, Intel Xeon).", "rev-vdW-DF2 single point on a slab in our DFT code, with a search for lower electronic states, 3 runs (76 to 80 atoms): 23 to 427 s each on 16 vCPUs (AMD EPYC, Intel Xeon).", "a search for a fragment's poses with the learned potential PET-MAD (68 atoms): 85 s on 16 vCPUs (AMD EPYC).", "a search for a fragment's poses among spectators with the learned potential PET-MAD (80 atoms): 278 s on 16 vCPUs (AMD EPYC).", "r²SCAN+rVV10 single point on a slab in our DFT code, with a search for lower electronic states, 2 runs (76 to 80 atoms): 183 to 350 s each on 16 vCPUs (Intel Xeon).", "optB88-vdW single point on a slab in our DFT code, with a search for lower electronic states, 2 runs (76 to 80 atoms): 45 to 54 s each on 16 vCPUs (AMD EPYC).", "RPBE single point on a slab in our DFT code, with a search for lower electronic states, 2 runs (76 to 80 atoms): 31 to 61 s each on 16 vCPUs (AMD EPYC).", "rev-vdW-DF2 force constants of an adsorbate by finite differences in our DFT code (80 atoms): 435 s on 16 vCPUs (AMD EPYC)."]}